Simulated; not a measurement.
{"formula": "C6H18Cl2N18NiO4", "space_group": "P3", "property": "magnetic ground state among collinear orders", "method": {"name": "r²SCAN+rVV10", "program": "dft", "known_error": "On insulators without a U in our tests, it told rightly whether a magnet has a net moment or is an antiferromagnet in 124 of 135, missed measured ordered moments by 0.4 μB on average, and gave an order to 9 of 22 that really have none. Its competing phases and elements may have used any of our builds. Put on one zero, their energies agreed within 0.13 meV per atom in nine of ten, but about one magnetic run in fifty ended in another state."}, "notes": ["The moments are spins alone, and a site's is that within a sphere whose radius is about 0.4 of its atom's shortest bond.", "A label such as N1 counts that element's sites, in the structure's order.", "Without a U, the gap in r²SCAN+rVV10 of a compound with moments on an open d shell can be several times too narrow."], "caution": "Some of these results are doubtful; see the notes after them.", "structure": {"cell": {"a": 9.155, "c": 6.107}, "sites": [["Ni", "1a", 0, 0, 0.0034], ["C", "3d", 0.0658, 0.3927, 0.4091], ["C", "3d", 0.3123, 0.0238, 0.0853], ["O", "1b", "1/3", "2/3", 0.1273], ["O", "3d", 0.1845, 0.6677, 0.8106], ["N", "3d", 0.0435, 0.2055, 0.1766], ["N", "3d", 0.0993, 0.2709, 0.3846], ["N", "3d", 0.2246, 0.1303, 0.8039], ["N", "3d", 0.3455, 0.0875, 0.8803], ["N", "3d", 0.4206, 0.0134, 0.2267], ["N", "3d", 0.4815, 0.4087, 0.1865], ["H", "3d", 0.0281, 0.6377, 0.193], ["H", "3d", 0.0939, 0.4731, 0.5505], ["H", "3d", 0.2005, 0.0956, 0.6433], ["H", "3d", 0.2742, 0.258, 0.8126], ["H", "3d", 0.4679, 0.1688, 0.8374], ["H", "3d", 0.4968, 0.345, 0.3139], ["Cl", "1b", "1/3", "2/3", 0.8904], ["Cl", "1c", "2/3", "1/3", 0.5969]], "relaxed_in": "r²SCAN+rVV10", "starting_structure": "a measured one from the Crystallography Open Database"}, "values": {"magnetic_order": "ferromagnetic", "kind_of_order_is_decided_in_this_method": false, "net_moment_μB_per_formula_unit": 2.0, "magnetisation_T": 0.053, "site_moments_μB": {"Ni": 1.61, "N1": 0.04}}, "ground_state": {"method": "r²SCAN+rVV10", "program": "dft", "energy_above_hull_meV_per_atom": 424}, "notes_on_the_results": {"notes": ["The lowest orders that were compared lie within 1 meV per magnetic atom of each other, so in this method the crystal would order only below about 10 K, if at all, unless other pairs of spins couple more strongly.", "The magnetic order is undecided, since the lowest states are too close to rank with confidence. One of them has opposed spins and no net moment, and the values are for another.", "This is the lowest state found from five collinear starts. With the full k-points, and relaxed only where that promised a gain, the best other state, in which the share of Ni–Ni pairs that are opposed is all at 6.11 Å and 2/3 at 9.15 Å, lies within 0.1 meV per Ni of it.", "Removing the spin costs 1.8 eV with no atom moved, so that wasn't relaxed."]}}